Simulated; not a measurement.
{"series": "A free film of polar orthorhombic (Pca2₁) ZrO2 with (001) faces, 6 layers of cations thick, at +3% biaxial strain", "what_changes": "what cancels the polarisation's bound charge", "about": "These values are gathered from the members' own records, and the series may have further members that aren't given here. A pair of members is compared in the methods that have both. The methods disagree on it if two put it in opposite orders, each by more than any stated margin, and it's otherwise too close to tell if one is within that margin. Signs are counted likewise. A percentage is null where the mean size is within the margin. Agreement between methods doesn't show that they're right.", "quantities": [{"quantity": "the film's gap, in eV", "methods_and_checks": [{"for": ["nothing"], "about": "Single points, in VASP unless another code is named, on r²SCAN+rVV10 structures that the learned potential PET-MAD searched, at 0 K with static nuclei. One-shot HSE06 is HSE06's energy and levels on r²SCAN+rVV10's orbitals, without self-consistency. The crystals' ionisation energies in HSE06, one-shot or self-consistent, against 9 from photoemission on oxides and GaN: 7% off on average (our mark is 10%), and 3 are too large in size; the changes between them are 71% off (mark 50%), and 24 of 27 go the right way. This missed our marks. A search with twice the effort, from another seed, found a lower form, by over 0.02 J/m², in 0 of 40 bare films that keep their phase. The largest gain was 0.00 J/m², or 0% of their mean surface energy. The records give the forms so found, but a film with no such start may have missed as much. One-shot gaps are wider than self-consistent ones by 10% in TiO2, 32% in CeO2, and within 5% of them in our other compounds that had both."}, {"for": ["1 × (OH⁻ added on the polarisation's positive face and H⁺ added on its negative one)"], "about": "Single points, in VASP unless another code is named, on r²SCAN+rVV10 structures that the learned potential PET-MAD searched, at 0 K with static nuclei. One-shot HSE06 is HSE06's energy and levels on r²SCAN+rVV10's orbitals, without self-consistency. The crystals' ionisation energies in HSE06, one-shot or self-consistent, against 9 from photoemission on oxides and GaN: 7% off on average (our mark is 10%), and 3 are too large in size; the changes between them are 71% off (mark 50%), and 24 of 27 go the right way. This missed our marks. A search with twice the effort, from another seed, found a lower form, by over 0.02 J/m², in 3 of 34 films with an ending or moved ions that keep their phase. The largest gain was 0.09 J/m², or 8% of their mean surface energy. The records give the forms so found, but a film with no such start may have missed as much. With hydrogen on the faces, the levels depend on which of several nearly tied arrangements is lowest. In 33 of our first 94 watered films with several forms, those within 0.1 eV of each other differed by over 0.5 eV in the vacuum's step, and by up to 1.9 eV, or 30% of an ionisation energy. One-shot gaps are wider than self-consistent ones by 10% in TiO2, 32% in CeO2, and within 5% of them in our other compounds that had both."}], "members": [{"member": "nothing", "note": "It has left its phase, as it was cut, and its middle fits the monoclinic (P2₁/c) crystal.", "r²SCAN+rVV10": 3.95, "one-shot HSE06": 5.11, "HSE06": 4.99}, {"member": "1 × (OH⁻ added on the polarisation's positive face and H⁺ added on its negative one)", "note": "Its faces have over 11 μC/cm² of uncancelled charge.", "r²SCAN+rVV10": 3.96, "one-shot HSE06": 5.12, "HSE06": 5.01}], "agreement": {"margin": 0.05, "all methods": {"on_each_member's_sign": {"agree": 2, "disagree": 0}, "on_each_pair's_order": {"agree": 0, "disagree": 0, "too_close_to_tell": 1}}, "one-shot HSE06 against r²SCAN+rVV10": {"on_each_member's_sign": {"agree": 2, "disagree": 0}, "on_each_pair's_order": {"agree": 0, "disagree": 0, "too_close_to_tell": 1}, "mean_difference": 1.16, "mean_absolute_difference_as_percent_of_the_mean_size": 29.3, "mean_absolute_difference_in_changes_between_members_as_percent_of_their_mean_size": null}, "HSE06 against r²SCAN+rVV10": {"on_each_member's_sign": {"agree": 2, "disagree": 0}, "on_each_pair's_order": {"agree": 0, "disagree": 0, "too_close_to_tell": 1}, "mean_difference": 1.04, "mean_absolute_difference_as_percent_of_the_mean_size": 26.4, "mean_absolute_difference_in_changes_between_members_as_percent_of_their_mean_size": null}}}, {"quantity": "the vacuum's level beside the polarisation's negative face, over that beside its positive one, in eV", "methods_and_checks": [{"for": ["nothing"], "about": "Single points, in VASP unless another code is named, on r²SCAN+rVV10 structures that the learned potential PET-MAD searched, at 0 K with static nuclei. One-shot HSE06 is HSE06's energy and levels on r²SCAN+rVV10's orbitals, without self-consistency. It hasn't been checked against measurements. A search with twice the effort, from another seed, found a lower form, by over 0.02 J/m², in 0 of 40 bare films that keep their phase. The largest gain was 0.00 J/m², or 0% of their mean surface energy. The records give the forms so found, but a film with no such start may have missed as much."}, {"for": ["1 × (OH⁻ added on the polarisation's positive face and H⁺ added on its negative one)"], "about": "Single points, in VASP unless another code is named, on r²SCAN+rVV10 structures that the learned potential PET-MAD searched, at 0 K with static nuclei. One-shot HSE06 is HSE06's energy and levels on r²SCAN+rVV10's orbitals, without self-consistency. It hasn't been checked against measurements. A search with twice the effort, from another seed, found a lower form, by over 0.02 J/m², in 3 of 34 films with an ending or moved ions that keep their phase. The largest gain was 0.09 J/m², or 8% of their mean surface energy. The records give the forms so found, but a film with no such start may have missed as much. With hydrogen on the faces, the levels depend on which of several nearly tied arrangements is lowest. In 33 of our first 94 watered films with several forms, those within 0.1 eV of each other differed by over 0.5 eV in the vacuum's step, and by up to 1.9 eV, or 30% of an ionisation energy."}], "members": [{"member": "nothing", "note": "It has left its phase, as it was cut, and its middle fits the monoclinic (P2₁/c) crystal.", "r²SCAN+rVV10": 0.01, "r²SCAN": 0.01, "PBEsol": 0.01, "LDA": 0.01}, {"member": "1 × (OH⁻ added on the polarisation's positive face and H⁺ added on its negative one)", "note": "Its faces have over 11 μC/cm² of uncancelled charge.", "r²SCAN+rVV10": -0.49, "r²SCAN": -0.49, "PBEsol": -0.51, "LDA": -0.51}], "agreement": {"margin": 0.05, "all methods": {"on_each_member's_sign": {"agree": 1, "disagree": 0, "too_close_to_tell": 1}, "on_each_pair's_order": {"agree": 1, "disagree": 0}}, "r²SCAN against r²SCAN+rVV10": {"on_each_member's_sign": {"agree": 1, "disagree": 0, "too_close_to_tell": 1}, "on_each_pair's_order": {"agree": 1, "disagree": 0}, "mean_difference": 0.0, "mean_absolute_difference_as_percent_of_the_mean_size": 0.0, "mean_absolute_difference_in_changes_between_members_as_percent_of_their_mean_size": 0.0}, "PBEsol against r²SCAN+rVV10": {"on_each_member's_sign": {"agree": 1, "disagree": 0, "too_close_to_tell": 1}, "on_each_pair's_order": {"agree": 1, "disagree": 0}, "mean_difference": -0.01, "mean_absolute_difference_as_percent_of_the_mean_size": 4.0, "mean_absolute_difference_in_changes_between_members_as_percent_of_their_mean_size": 4.0}, "LDA against r²SCAN+rVV10": {"on_each_member's_sign": {"agree": 1, "disagree": 0, "too_close_to_tell": 1}, "on_each_pair's_order": {"agree": 1, "disagree": 0}, "mean_difference": -0.01, "mean_absolute_difference_as_percent_of_the_mean_size": 4.0, "mean_absolute_difference_in_changes_between_members_as_percent_of_their_mean_size": 4.0}}}]}